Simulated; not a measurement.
{"formula": "Ga3AlAs4", "space_group": "P-43m", "property": "point defect", "of": {"defect": "interstitial H"}, "method": {"name": "DD-RSH-CAM supercell at one k-point, with the atoms relaxed from where r²SCAN left them after a search in PBEsol, and corrected for its size, with r²SCAN's changes of energy in a larger supercell of 96 atoms", "program": "VASP 6.6.1, with our DFT code for the band gap and the permittivities, and pydefect 0.10.1 for the correction", "known_error": "Hydrogen's levels were 0.13 eV from measured ones on average in eight semiconductors; those tests had no larger supercell and no relaxation in the hybrid."}, "notes": ["VASP then relaxed the perfect cell and three of the defect's structures in DD-RSH-CAM, on the same lattice. The perfect cell's atoms moved by up to 0.01 Å, which gained 0.01 eV, and the defect's structures were given the same moves beforehand. The valence-band top is the perfect cell's highest level, moved by r²SCAN's step from its k-point to the true top, and the gap of 1.8 eV is DD-RSH-CAM's by our DFT code. DD-RSH-CAM's share of exact exchange falls from 100% at short range to 9% at long range, which is the inverse of the crystal's electronic permittivity, and is half way between at 0.4 Å.", "Only its likeliest places were calculated, so a lower one may have been missed. Only the nearest neighbours are listed, so longer bonds may be left out.", "The remaining notes are on the crystal's structure and ground state.", "The gap in r²SCAN is typically 20 to 30% too narrow, by our tests."], "structure": {"cell": {"a": 5.671}, "sites": [["Ga", "3c", 0, 0.5, 0.5], ["Al", "1a", 0, 0, 0], ["As", "4e", 0.2498, 0.2498, 0.2498]], "relaxed_in": "r²SCAN", "starting_structure": "an ordered model of a disordered alloy, made by putting other elements into a structure from the Materials Project or the Crystallography Open Database and relaxing it with the learned potential PET-OMat"}, "values": {"host_band_gap_eV": 1.84, "stable_charges": [1, -1], "transition_levels": [{"charges": "+1/-1", "above_valence_band_eV": 1.02, "below_conduction_band_eV": 0.82}]}, "ground_state": {"method": "r²SCAN", "program": "our DFT code", "energy_above_hull_meV_per_atom": 3, "magnetic_order": "none"}, "notes_on_the_results": {"notes": ["Charges from +1 to −1 were calculated, in a supercell of 48 atoms whose images lie 9.8 Å apart. There, at one mean-value k-point, away from Γ, VASP relaxed 14 defect structures with PBEsol, and then, with r²SCAN, the best at each charge that the defect held. A relaxation stops, often at its first step in the second functional, once it is predicted to gain under 4 meV more in the first or 8 meV in the second, and that gain is counted. One that runs out of steps may have up to 50 meV left. The size correction (after Kumagai and Oba) uses a static permittivity of 12.6.", "With r²SCAN, VASP also relaxed the states that are stable or nearly so in a larger supercell, of 96 atoms whose images lie 13.9 Å apart, and corrected them likewise. That changed their energies by −0.04 eV at +1, −0.01 eV at 0 and −0.01 eV at −1. DD-RSH-CAM wasn't run in that cell, and its energies at those charges are given the same changes.", "As the Fermi level rises through the gap, the defect's charge goes from +1 to −1. (+1/−1) lies 1.02 eV above the valence-band top and 0.82 eV below the conduction-band bottom. It takes more than one electron at once (negative U), and there the charge 0 lies 0.52 eV higher.", "Counting from the valence-band top, the study from r²SCAN's energies, in HSE06's gap of 1.7 eV, has (+1/−1) at 0.89 eV. That puts (+1/−1) 0.77 eV below HSE06's conduction-band bottom.", "At a charge of +1, it has 1 As at 1.53 Å. At a charge of −1, it has 1 Al at 1.70 Å.", "The defect's own relaxation in DD-RSH-CAM gained 0.02 eV at +1, 0.01 eV at 0 and 0.02 eV at −1.", "From H₂ gas at 1000 K and 1 bar, whatever else that would form, H⁺ costs 1.24 eV with the Fermi level at the valence-band top."]}, "run_times": {"this_property": ["Our DFT code, r²SCAN DFPT permittivity and Born charges with their ground state (8 atoms, 128 k-points, 432-point k-mesh for the density and further k-points of its own for the field's response): 56 s on 4 vCPUs (AMD EPYC).", "Our DFT code, RPA@r²SCAN dielectric matrix at one q-point with its ground state (8 atoms, 4 k-points, 761 empty bands, 150 eV screening cutoff): 10 s on 16 vCPUs (Intel Xeon).", "Our DFT code, DD-RSH-CAM single point (8 atoms, 5×5×5 k-mesh): 26 s on 16 vCPUs (AMD EPYC).", "Our DFT code, DD-RSH-CAM's screened stand-in single point with band energies (8 atoms, 5×5×5 k-mesh, bands at 1 k-point): 29 s on 16 vCPUs (AMD EPYC).", "Our DFT code, r²SCAN single point (8 atoms, 54 k-points): 5 s on 4 vCPUs (AMD EPYC).", "Our DFT code, HSE06 single point with band energies (8 atoms, 5×5×5 k-mesh, bands at 1 k-point): 34 s on 16 vCPUs (AMD EPYC).", "Our DFT code, r²SCAN single point with band energies (8 atoms, 5×5×5 k-mesh, bands at 4 k-points): 5 s on 4 vCPUs (AMD EPYC).", "Our DFT code, r²SCAN DFPT Γ-point phonons, permittivity and Born charges with their ground state (8 atoms, 128 k-points, 432-point k-mesh for the density and further k-points of its own for the field's response): 35 s on 16 vCPUs (AMD EPYC).", "pydefect, finite-size charge corrections, 18 runs: 2 to 3 s each on 4 vCPUs (AMD EPYC), summing to 42 s.", "Its runs, timed or not, include those on the perfect crystal, and the semilocal search for the defect's structures."]}}